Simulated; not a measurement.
{"formula": "Rb2ReI2Br4", "space_group": "I4/m", "property": "Bader charges", "method": {"name": "r²SCAN+rVV10, with Bader's analysis of the density", "program": "our DFT code", "known_error": "In our tests on over 100 crystals, our DFT code's and VASP's mean charges of an element differed by 0.01 e in the median, and by about 0.3 e at most, in perchlorates, where our DFT code's match a calculation with all the electrons."}, "notes": ["A Bader charge is not an oxidation state: in a salt it's usually smaller, and in an alloy it also counts how the atoms share the space.", "Our own script averages the atoms' charges, and gives any maximum of the density on a bond between two like atoms of a non-metal or metalloid to those atoms.", "The values leave out spin–orbit coupling.", "The remaining notes are on the crystal's structure and ground state.", "Without a U, the gap in r²SCAN+rVV10 of a compound with moments on an open d shell can be several times too narrow.", "With spin–orbit coupling a gap in r²SCAN+rVV10 is usually too narrow, so it needn't be nearer the real one than the gap without.", "The magnetic orders were compared without spin–orbit coupling, which is strong on Re, and can change which is lowest.", "r²SCAN+rVV10 can choose the wrong magnetic order, or give one to a crystal that really has none."], "values": {"mean_charges_e": {"Rb": 0.86, "Re": 1.34, "I": -0.44, "Br": -0.54}, "mean_basin_volumes_Å3": {"Rb": 28.9, "Re": 15.7, "I": 44.9, "Br": 36.7}}, "structure": {"cell": {"a": 7.528, "c": 10.949}, "sites": [["Rb", "4d", 0, 0.5, 0.25], ["Re", "2a", 0, 0, 0], ["I", "4e", 0, 0, 0.2498], ["Br", "8h", 0.2093, 0.2612, 0]], "relaxed_in": "r²SCAN+rVV10", "starting_structure": "a calculated one, made by putting other elements into a structure from the Materials Project or the Crystallography Open Database and relaxing it with the learned potential PET-OMat"}, "ground_state": {"method": "r²SCAN+rVV10", "program": "our DFT code", "energy_above_hull_meV_per_atom": 9, "magnetic_order": "antiferromagnetic"}, "run_times": {"this_property": ["Our DFT code, r²SCAN+rVV10 single point with Bader charges (18 atoms, 64 k-points, spin-polarised): 29 s on 16 vCPUs (Intel Xeon)."]}}